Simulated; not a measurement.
{"material": "amorphous Si₇₄Ba₁₇Al₉ oxynitride with 44% N", "family": "silicate glasses and oxynitrides", "design": {"base": "Si", "second": "Al", "second_percent": 9, "third": "Ba", "third_percent": 17, "fourth": null, "fourth_percent": 0, "nitrogen": 44}, "nominal_atomic_percent": {"Al": 3.65, "Ba": 6.9, "N": 26.14, "O": 33.26, "Si": 30.04}, "method": "One cell of this glass, which learned potentials quenched from the melt and DFT then relaxed. One cell's values scatter about the glass's. Springs kept the hot anions from pairing. So fast a quench leaves more disorder than a real glass has, and the composition may really crystallise or unmix. VASP then calculated the cells in r²SCAN+rVV10 at one k-point, without spin. A cell counts as relaxed if no force is over 0.15 eV/Å. A learned potential proposes how the ions follow a strain or a field, and directions in which it slides are pinned. That can leave one cell's modulus a fifth too high. The moduli are Voigt's averages, an upper bound. Neighbours are counted within 1.32 times the cation's usual distance to its three nearest anions, and their means are over the cations. The mean bond length averages each kind of bond's median. The formation energy is from the elements' crystals and molecules, whose runs had their own cutoff and k-meshes, with no correction. The electrons' responses are plain r²SCAN's. The spectrum is of independent electrons on a finer mesh, with the empty bands raised by HSE06's shift. Tauc's line is fitted where α is 30,000 to 200,000 per cm, and no gap is given where it ends well below the cells' lowest transitions. The index is at 633 nm, from ε∞ in a finite field, with that spectrum's dispersion.", "check_against_measurements": {"summary": "Against measurements on dense films and bulk glasses of oxides and oxynitrides, this method's mean error, and its root-mean-square error in a change, were: density 1% low and 5% (45 cases); Young's modulus 18% low and 21% (29 cases); index 1% high and 3% (34 cases); dielectric constant κ 3% low and 37% (76 cases); Tauc gap 13% low and 23% (31 cases, and 1 with no value). Over amorphous materials of all sorts, they were 1% high and 2% for 50 bond lengths, and 1% high and 13% for 53 coordination numbers. No formation energy or thermal conductivity was compared.", "properties": {"density": {"bar": "met", "least_change_taken_as_resolved": "12%"}, "Young's modulus": {"bar": "missed, with an error in a change of 21% (23% among films), against a bar of 11% and 64% for predicting no change", "least_change_taken_as_resolved": "26%"}, "refractive index": {"bar": "missed, with an error in a change of 4.1% among films, against a bar of 3.5% and 19% for predicting no change", "least_change_taken_as_resolved": "7%"}, "dielectric constant κ": {"bar": "missed, with an error in a change of 37% (45% among films), against a bar of 15% and 90% for predicting no change", "least_change_taken_as_resolved": "45%"}, "Tauc gap": {"bar": "missed, with an error in a change of 23%, against a bar of 9% and 39% for predicting no change", "least_change_taken_as_resolved": "26%"}, "mean bond length": {"bar": "missed, with an error in a change of 2.7% among films, against a bar of 2% and 22% for predicting no change", "least_change_taken_as_resolved": "4%"}, "mean coordination number": {"bar": "missed, with an error in a change of 13% (15% among films), against a bar of 10% and 69% for predicting no change", "least_change_taken_as_resolved": "17%"}}}, "atoms_in_the_cell": {"Al": 4, "Ba": 7, "N": 26, "O": 34, "Si": 30}, "density_g_per_cm3": 3.544, "youngs_modulus_gpa": 130.346, "mean_coordination": 4.659, "mean_bond_length_angstrom": 2.039, "formation_energy_ev_per_atom": -2.21, "bulk_modulus_gpa": 95.642, "shear_modulus_gpa": 51.202, "failures": [], "structure_from_the_learned_potential": {"cubic_cell_side_angstrom": 10.977, "positions_angstrom": {"Al": [[2.347, 10.622, 0.402], [9.082, 1.445, 2.181], [1.987, 10.241, 4.941], [2.482, 0.62, 8.625]], "Ba": [[0.88, 6.486, 4.663], [7.876, 3.547, 10.378], [10.286, 0.588, 10.377], [5.428, 7.672, 5.463], [8.78, 9.914, 4.669], [8.502, 6.176, 2.586], [3.164, 3.139, 0.042]], "N": [[2.705, 2.199, 7.636], [5.327, 6.249, 7.844], [2.192, 3.647, 5.192], [1.085, 9.62, 1.431], [8.946, 3.532, 5.497], [9.243, 5.788, 7.111], [7.737, 1.152, 6.338], [1.878, 6.488, 10.013], [9.41, 10.345, 7.841], [3.677, 5.847, 4.06], [2.666, 7.219, 1.686], [3.85, 9.66, 2.426], [2.465, 0.79, 3.972], [10.277, 6.784, 0.364], [8.988, 9.267, 0.572], [4.578, 6.964, 10.421], [5.873, 9.881, 0.09], [9.815, 2.867, 1.369], [1.549, 9.984, 8.085], [9.211, 8.075, 8.981], [4.528, 4.028, 6.256], [5.04, 1.343, 6.195], [4.425, 8.93, 8.458], [0.29, 3.85, 6.969], [5.37, 7.391, 2.048], [6.655, 10.543, 8.249]], "O": [[0.413, 10.417, 5.689], [10.01, 10.939, 2.35], [10.702, 4.948, 3.04], [7.895, 0.782, 0.942], [6.305, 10.003, 5.524], [7.965, 8.242, 6.863], [1.775, 0.867, 10.219], [1.854, 8.766, 3.913], [6.764, 8.187, 9.188], [4.491, 5.172, 1.427], [3.301, 0.902, 1.316], [10.285, 1.531, 6.888], [0.543, 6.363, 7.772], [10.06, 8.319, 3.001], [2.535, 4.819, 7.905], [0.929, 4.558, 0.697], [4.197, 0.436, 9.187], [10.555, 4.799, 9.496], [6.546, 2.86, 4.505], [2.973, 9.096, 10.714], [4.203, 3.081, 3.796], [6.825, 9.615, 2.314], [3.229, 9.623, 6.05], [6.973, 5.729, 0.377], [2.684, 7.443, 7.366], [5.145, 0.816, 3.402], [7.509, 5.898, 5.001], [0.161, 2.19, 4.63], [5.139, 3.316, 8.496], [1.472, 2.967, 2.553], [7.087, 4.298, 7.206], [10.55, 8.285, 6.628], [8.485, 1.406, 3.798], [8.691, 1.829, 8.905]], "Si": [[10.403, 9.44, 1.909], [0.032, 9.836, 7.16], [3.726, 4.325, 4.771], [2.057, 6.31, 8.318], [8.909, 0.994, 7.568], [8.113, 4.937, 6.107], [7.927, 2.245, 5.033], [2.294, 8.783, 2.356], [2.954, 9.066, 7.545], [2.984, 7.488, 10.928], [10.417, 2.815, 5.929], [9.424, 7.933, 10.592], [9.337, 7.467, 7.391], [5.34, 9.111, 1.684], [6.316, 0.191, 6.601], [5.188, 1.985, 4.531], [5.525, 4.679, 7.502], [4.357, 2.533, 7.214], [7.438, 10.199, 0.873], [0.102, 3.795, 1.985], [5.534, 6.29, 0.681], [0.393, 5.73, 10.677], [7.857, 9.185, 8.283], [5.29, 10.191, 9.329], [3.949, 6.354, 2.503], [1.68, 2.346, 4.063], [1.979, 3.58, 6.931], [5.295, 7.488, 8.92], [10.566, 5.065, 7.886], [3.681, 0.381, 2.816]]}}, "structure_relaxed_by_dft": {"cubic_cell_side_angstrom": 10.973, "positions_angstrom": {"Al": [[2.333, 10.619, 0.392], [9.07, 1.444, 2.177], [1.983, 10.238, 4.945], [2.475, 0.633, 8.624]], "Ba": [[0.872, 6.48, 4.676], [7.967, 3.636, 10.336], [10.27, 0.592, 10.386], [5.41, 7.682, 5.474], [8.775, 9.905, 4.673], [8.508, 6.166, 2.593], [3.168, 3.141, 0.066]], "N": [[2.699, 2.201, 7.631], [5.322, 6.247, 7.842], [2.195, 3.637, 5.176], [1.079, 9.617, 1.432], [8.943, 3.539, 5.482], [9.249, 5.78, 7.099], [7.735, 1.155, 6.336], [1.873, 6.495, 10.011], [9.4, 10.342, 7.831], [3.676, 5.854, 4.072], [2.66, 7.214, 1.689], [3.851, 9.646, 2.445], [2.467, 0.786, 3.972], [10.254, 6.745, 0.363], [8.981, 9.242, 0.58], [4.58, 6.963, 10.428], [5.869, 9.88, 0.098], [9.829, 2.854, 1.355], [1.548, 9.985, 8.087], [9.201, 8.061, 8.975], [4.521, 4.027, 6.263], [5.034, 1.344, 6.19], [4.418, 8.917, 8.46], [0.296, 3.859, 6.942], [5.363, 7.391, 2.058], [6.644, 10.529, 8.238]], "O": [[0.408, 10.424, 5.686], [9.985, 10.924, 2.354], [10.71, 4.938, 3.039], [7.899, 0.774, 0.935], [6.305, 10.004, 5.511], [7.96, 8.229, 6.851], [1.765, 0.879, 10.215], [1.849, 8.764, 3.92], [6.759, 8.194, 9.187], [4.491, 5.169, 1.432], [3.302, 0.885, 1.309], [10.279, 1.547, 6.898], [0.532, 6.375, 7.783], [10.065, 8.303, 3.013], [2.522, 4.827, 7.888], [0.941, 4.543, 0.691], [4.192, 0.436, 9.167], [10.577, 4.771, 9.486], [6.538, 2.864, 4.512], [2.971, 9.099, 10.714], [4.207, 3.09, 3.786], [6.83, 9.608, 2.326], [3.231, 9.628, 6.05], [6.988, 5.759, 0.391], [2.675, 7.447, 7.348], [5.149, 0.824, 3.383], [7.501, 5.916, 5.004], [0.165, 2.178, 4.623], [5.138, 3.316, 8.505], [1.488, 2.956, 2.539], [7.089, 4.294, 7.204], [10.545, 8.291, 6.622], [8.471, 1.407, 3.789], [8.672, 1.823, 8.913]], "Si": [[10.399, 9.428, 1.915], [0.032, 9.841, 7.161], [3.726, 4.326, 4.771], [2.057, 6.318, 8.315], [8.9, 0.998, 7.568], [8.112, 4.939, 6.102], [7.923, 2.246, 5.029], [2.287, 8.775, 2.36], [2.952, 9.066, 7.546], [2.983, 7.488, 10.93], [10.414, 2.817, 5.914], [9.418, 7.912, 10.585], [9.338, 7.458, 7.386], [5.34, 9.111, 1.697], [6.309, 0.195, 6.594], [5.18, 1.984, 4.524], [5.524, 4.675, 7.504], [4.353, 2.528, 7.222], [7.438, 10.188, 0.876], [0.115, 3.783, 1.981], [5.536, 6.296, 0.693], [0.404, 5.721, 10.671], [7.846, 9.179, 8.27], [5.286, 10.183, 9.328], [3.942, 6.351, 2.51], [1.686, 2.339, 4.055], [1.983, 3.583, 6.915], [5.291, 7.479, 8.925], [10.574, 5.058, 7.874], [3.68, 0.372, 2.814]]}}, "run_times": ["melt and quench on the learned potential PET-MAD-S 1.6 (with VASP's single points, to correct its pressure), 6 runs (101 atoms): 4,839 to 8,866 s each on 4 vCPUs (AMD EPYC, Intel Xeon).", "r²SCAN+rVV10 relaxation in VASP, 6 runs (101 atoms): 271 to 1,087 s each on 16 vCPUs (AMD EPYC, Intel Xeon).", "r²SCAN response to a field in VASP, 4 runs (101 atoms): 815 to 1,899 s each on 16 vCPUs (AMD EPYC, Intel Xeon).", "r²SCAN+rVV10 force constants in VASP, 4 runs (101 atoms): 440 to 686 s each on 16 vCPUs (AMD EPYC, Intel Xeon).", "r²SCAN+rVV10 elastic constants in VASP, 6 runs (101 atoms): 675 to 1,471 s each on 16 vCPUs (AMD EPYC, Intel Xeon).", "HSE06 levels in VASP, 4 runs (101 atoms): 148 to 551 s each on 16 vCPUs (AMD EPYC, Intel Xeon).", "r²SCAN optical spectrum in VASP, 4 runs (101 atoms): 484 to 884 s each on 16 vCPUs (AMD EPYC, Intel Xeon)."]}